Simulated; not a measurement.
{"formula": "ZrSi", "space_group": "Pnma", "property": "relaxed structure and ground state", "method": {"name": "optB86b-vdW", "program": "VASP 6.6.1", "in_general": "The crystal is relaxed with density functional theory in VASP, a plane-wave PAW code, using optB86b-vdW, a nonlocal van der Waals functional, with spin. DFT starts from a learned potential's guess (PET-MAD or PET-OMat) where that lies near the starting structure, and from the starting structure too where the guess goes far. A few collinear magnetic orders are tried wherever a moment survives, and the relaxation keeps the starting symmetry unless such an order lowers it. All this is at 0 K, for perfectly ordered crystals, without zero-point energy, spin–orbit coupling or a Hubbard U. VASP gives the energies, forces and stresses, and our own optimiser moves the atoms and the cell, with the stress corrected for the finite cutoff."}, "structure": {"cell": {"a": 6.998, "b": 3.788, "c": 5.307}, "sites": [["Zr", "4c", 0.1758, 0.25, 0.1253], ["Si", "4c", 0.0433, 0.25, 0.6391]], "relaxed_in": "optB86b-vdW", "starting_structure": "a calculated one from the Materials Project", "before_relaxation": {"space_group": "Pnma", "cell": {"a": 7.007, "b": 3.793, "c": 5.317}, "sites": [["Zr", "4c", 0.1752, 0.25, 0.1246], ["Si", "4c", 0.0427, 0.25, 0.6369]]}}, "values": {"volume_Å3_per_atom": 17.59, "density_g_per_cm3": 5.63, "formation_energy_eV_per_atom": -0.954, "band_gap_eV": 0.0, "magnetic_order": "none"}, "notes_on_the_results": {"notes": ["Relaxed ZrSi: space group Pnma, 8 atoms in the primitive cell, 17.59 Å³ per atom, 5.63 g/cm³", "Neighbours: Zr has 7 Si at 2.73 to 2.93 Å and 6 Zr (2 at 3.38 and 4 at 3.42 Å). Si has 2 Si at 2.48 Å (100° apart) and 7 Zr at 2.73 to 2.93 Å.", "Formation energy: −0.954 eV per atom, from hcp Zr (space group P6_3/mmc) and Si (space group Fd-3m).", "Magnetism: no moments. No lower state came from starting with parallel spins.", "Band gap (optB86b-vdW): none, as the valence and conduction bands overlap, by at least 0.60 eV. The density of states at the Fermi level, averaged over about 0.1 eV, is 0.24 per eV per atom."]}, "run_times": {"this_calculation": ["VASP, optB86b-vdW single point, 4 runs (8 atoms): from 36 s (168 k-points, light settings) to 66 s (320 k-points) on 16 vCPUs (AMD EPYC), summing to 3.3 min.", "The learned potential PET-OMat, finite-difference Hessian to precondition DFT's relaxation, 2 runs (8 atoms): 9 to 10 s each on 4 vCPUs (AMD EPYC).", "VASP, optB86b-vdW relaxation, 2 runs (8 atoms): 2.4 min (144 k-points, 4 steps) and 2.7 min (320 k-points, 3 steps) on 16 vCPUs (AMD EPYC).", "VASP, optB86b-vdW single point with band energies (8 atoms, 320 k-points, bands at 709 k-points): 5.0 min on 16 vCPUs (AMD EPYC).", "Together these used 3.6 vCPU-hours."]}}